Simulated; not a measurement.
{"film": "amorphous In–Zn oxide (In:Zn = 1:5)", "defect": "none", "method": "Plane-wave PAW DFT in VASP 6.6.1, with the potentials In_d, Ga_d_GW, Zn, O and H, at 450 eV, in a periodic amorphous cell of about 72 metal atoms, made self-consistent at the one k-point (¼, ¼, ¼). Each run begins with a rough one in PBEsol, which in a charged cell gives a BRMIX warning, as it starts from neutral atoms. Every run is a single point at a structure that r²SCAN relaxed in our DFT code, in a cell that a learned potential had quenched. r²SCAN and LAK are meta-GGAs, and HSE06 is a screened hybrid. A quadrupole coupling, as NMR sees it, is C_Q = eQV_zz/h, where V_zz is the largest principal value in size of the electric field gradient at the nucleus, with the atoms at rest and no spin. η is that tensor's asymmetry, from 0 to 1, and near 1 the sign of C_Q means little. Q is 2.85783 for ²H, −25.58 for ¹⁷O, 772 for ¹¹⁵In, 107 for ⁷¹Ga and 122 for ⁶⁷Zn, in mb (Pyykkö, Mol. Phys. 116, 1328, 2018), the last good to 8%. The cores are frozen, so their polarisation is left out. Semicore r²SCAN frees the s and p shells under the metals' d shells, with their _sv_GW potentials at 520 eV. In, Ga and Zn count as bonded to O within 2.65, 2.35 and 2.5 Å, and to H within 2.45, 2.2 and 2.25, and H to O within 1.3.", "film's_making": "The film is modelled by 6 cubic, periodic and stoichiometric cells of 150 atoms, with no surface and no hydrogen of their own. A learned potential cooled each from a melt, at 30 K/ps from 1,900 to 700 K, at no pressure. Most compositions were cooled more slowly, but those like this one then tend to crystallise. 2 more of this film's cells were dropped for beginning to crystallise. r²SCAN relaxed the cells to zero pressure, though a cube keeps a shear stress of about 1 GPa, and aged them: it put a vacancy (neutral, and +2) or a proton at each O, or a hydride beside each metal atom, relaxed, undid that and relaxed again, and kept any form that was over 0.04 eV lower with no O–O or metal–metal bond. A wider search can still find lower ones. A sputtered or ALD film isn't made so, and its structure may differ.", "known_errors": "Against PySCF's r²SCAN with all electrons in 11 small molecules, the gradients at In, Ga and Zn were on average 10 to 12% too small with the usual potentials, and 2 to 4% with semicore ones, which free the next s and p shells. With either they were about 4% too small at O, and 3% too large at H. In four cells of amorphous InGaZnO₄, semicore potentials raised In's by 10%, Ga's by 9% and Zn's by 4%. No value here is corrected for that. In five defects' cells with the usual potentials, a cutoff of 600 eV or four k-points moved an element's in r²SCAN by under 1% on average. No larger cell was tried, and no second code has repeated a film.", "lab_check": "Against seven measured couplings of Zn, Ga and O in crystalline oxides and hydroxides, r²SCAN's median miss was 20%, which misses our bar of 15%, LAK's 20% and HSE06's 18%. r²SCAN's were 20 to 26% too small at three Ga, 43% at the one Zn, and up to 17% too large at three O. With semicore potentials, which we tried afterwards, its median miss was 18%. We found none at In or H, or in a film.", "series": "Quadrupole couplings: perfect cells of amorphous In–Zn oxide (In:Zn = 1:5)", "cell": {"name": "cell 2", "atoms": "In12 Zn60 O78", "side_Å": 12.24, "film's_density_g/cm³": 5.92}, "¹¹⁵In": {"columns": "the atom (and its neighbours), its shortest and longest bonds in Å, C_Q in MHz in r²SCAN, LAK, HSE06 and semicore r²SCAN, and η in r²SCAN", "rows": ["0 (6 O) 2.13 2.35 -181 -180 -192 -200 0.80", "1 (6 O) 2.10 2.39 146 145 152 156 0.62", "2 (5 O) 2.11 2.29 161 159 170 186 0.59", "3 (5 O) 2.07 2.15 120 118 128 143 0.58", "4 (5 O) 2.04 2.20 -104 -103 -110 -111 0.54", "5 (5 O) 2.13 2.30 237 234 248 274 0.67", "6 (5 O) 2.10 2.23 169 166 177 198 0.54", "7 (5 O) 2.09 2.26 174 173 183 188 0.90", "8 (5 O) 2.09 2.22 127 126 134 140 0.44", "9 (6 O) 2.13 2.25 91 89 96 91 0.44", "10 (5 O) 2.06 2.54 116 116 121 116 0.78", "11 (6 O) 2.12 2.27 90 89 94 90 0.57"], "mean_size_of_C_Q_MHz": {"all": {"r²SCAN": 143, "LAK": 142, "HSE06": 150, "semicore r²SCAN": 158}, "the 8 with 5 O": {"r²SCAN": 151, "LAK": 149, "HSE06": 159, "semicore r²SCAN": 169}, "the 4 with 6 O": {"r²SCAN": 127, "LAK": 126, "HSE06": 133, "semicore r²SCAN": 134}}}, "⁶⁷Zn": {"columns": "the atom (and its neighbours), its shortest and longest bonds in Å, C_Q in MHz in r²SCAN, LAK, HSE06 and semicore r²SCAN, and η in r²SCAN", "rows": ["12 (4 O) 1.96 2.09 19.3 19.7 19.5 20.8 0.43", "13 (4 O) 1.84 2.11 -31.2 -31.5 -33.0 -31.8 0.94", "14 (4 O) 1.91 2.01 15.3 15.5 15.5 16.7 0.81", "15 (4 O) 1.91 2.03 18.3 18.7 18.8 18.2 0.92", "16 (4 O) 1.95 2.01 -17.5 -17.8 -18.6 -18.2 0.90", "17 (4 O) 1.94 2.06 14.9 15.3 15.4 14.8 0.47", "18 (5 O) 1.95 2.24 -18.0 -18.5 -18.8 -18.4 0.70", "19 (4 O) 1.93 2.00 15.0 15.4 15.4 15.8 0.23", "20 (4 O) 1.94 2.06 19.4 19.8 19.8 20.8 0.32", "21 (4 O) 1.93 2.02 -19.1 -19.5 -19.8 -20.4 0.86", "22 (4 O) 1.91 1.98 12.6 12.9 13.1 12.8 0.48", "23 (4 O) 1.92 2.02 14.3 14.7 14.5 14.6 0.38", "24 (5 O) 1.96 2.39 -14.5 -14.8 -15.1 -14.6 0.90", "25 (5 O) 2.01 2.33 -11.0 -11.4 -11.3 -12.4 0.74", "26 (4 O) 1.93 2.05 19.5 19.9 19.8 19.5 0.60", "27 (4 O) 1.92 2.13 -18.8 -19.1 -19.4 -19.9 0.84", "28 (5 O) 1.94 2.41 22.2 22.9 -23.0 23.0 0.99", "29 (4 O) 1.89 2.04 -20.2 -20.5 -21.2 -20.8 0.85", "30 (4 O) 1.94 2.02 15.1 15.5 15.5 15.9 0.52", "31 (4 O) 1.93 2.05 -17.2 -17.5 -18.1 -17.6 0.46", "32 (4 O) 1.92 2.13 28.5 29.2 29.1 28.7 0.32", "33 (4 O) 1.91 2.01 -19.8 -20.1 -20.8 -20.5 0.64", "34 (4 O) 1.91 2.11 -19.1 -19.4 -19.8 -19.8 0.38", "35 (5 O) 1.96 2.20 17.7 18.1 18.0 17.8 0.58", "36 (5 O) 2.00 2.29 14.5 14.9 14.6 15.7 0.81", "37 (4 O) 1.97 2.09 21.2 21.7 21.6 22.7 0.49", "38 (3 O) 1.91 1.97 44.6 45.6 45.4 46.5 0.38", "39 (4 O) 1.90 2.02 19.5 20.0 19.8 19.7 0.49", "40 (4 O) 1.92 2.09 27.5 28.1 27.8 29.1 0.83", "41 (4 O) 1.93 2.04 -15.6 -15.9 -16.2 -15.6 0.41", "42 (4 O) 1.95 2.06 9.0 9.2 9.3 9.9 0.62", "43 (4 O) 1.92 2.07 29.9 30.4 30.2 31.5 0.78", "44 (4 O) 1.96 2.01 14.9 15.3 15.4 -15.5 0.95", "45 (4 O) 1.92 2.01 -9.4 -9.6 -9.9 -9.7 0.46", "46 (4 O) 1.94 2.03 19.9 20.3 20.2 20.6 0.79", "47 (5 O) 1.93 2.34 -20.5 -21.0 -21.3 -20.0 0.75", "48 (4 O) 1.91 2.07 24.7 25.1 25.1 25.5 0.66", "49 (4 O) 1.97 2.01 -16.9 -17.2 -17.6 -18.5 0.81", "50 (4 O) 1.93 2.05 25.1 25.5 25.5 26.6 0.91", "51 (5 O) 1.97 2.40 9.4 9.5 9.6 10.1 0.69", "52 (5 O) 2.01 2.15 16.2 16.6 16.4 17.0 0.84", "53 (4 O) 1.91 1.98 26.0 26.5 26.7 26.2 0.71", "54 (4 O) 1.86 2.03 -18.8 -19.1 -19.6 -19.4 0.94", "55 (5 O) 2.00 2.19 -9.2 -9.4 -9.3 -9.7 0.69", "56 (4 O) 1.94 2.04 -17.2 -17.5 -17.9 -17.9 0.89", "57 (4 O) 1.92 2.08 22.1 22.5 22.4 23.4 0.46", "58 (5 O) 2.00 2.18 17.2 17.6 17.3 18.4 0.40", "59 (4 O) 1.93 2.10 -16.5 -16.7 -17.1 -17.2 0.90", "60 (4 O) 1.89 2.01 -21.6 -22.0 -22.9 -22.8 0.25", "61 (4 O) 1.91 2.11 19.2 -19.5 -20.2 -19.8 0.99", "62 (4 O) 1.89 2.05 -27.5 -27.8 -29.1 -27.9 0.52", "63 (4 O) 1.91 2.12 26.1 26.6 27.0 26.4 0.78", "64 (4 O) 1.94 2.10 -14.3 -14.6 -14.9 15.2 0.98", "65 (4 O) 1.95 2.05 21.7 22.3 22.0 23.0 0.40", "66 (5 O) 2.02 2.28 16.9 17.3 17.1 17.7 0.68", "67 (4 O) 1.89 2.31 35.6 36.4 36.4 37.6 0.93", "68 (4 O) 1.92 2.23 22.5 23.0 23.0 24.1 0.86", "69 (4 O) 1.90 2.01 -22.1 -22.4 -23.4 -23.0 0.34", "70 (4 O) 1.93 2.00 -8.2 -8.3 -8.6 -8.9 0.81", "71 (4 O) 1.93 2.01 -14.8 -15.0 -15.4 -15.7 0.93"], "mean_size_of_C_Q_MHz": {"all": {"r²SCAN": 19.3, "LAK": 19.6, "HSE06": 19.8, "semicore r²SCAN": 20.0}, "the 47 with 4 O": {"r²SCAN": 19.6, "LAK": 20.0, "HSE06": 20.3, "semicore r²SCAN": 20.4}, "the 12 with 5 O": {"r²SCAN": 15.6, "LAK": 16.0, "HSE06": 16.0, "semicore r²SCAN": 16.2}}}, "¹⁷O": {"columns": "the atom (and its neighbours), its shortest and longest bonds in Å, C_Q in MHz in r²SCAN, LAK, HSE06 and semicore r²SCAN, and η in r²SCAN", "rows": ["72 (Zn4) 1.97 2.02 2.92 2.82 3.03 2.92 0.69", "73 (InZn3) 1.94 2.26 -2.59 -2.50 2.61 -2.56 0.98", "74 (Zn4) 1.94 2.01 1.55 1.50 1.57 1.54 0.85", "75 (In2Zn) 1.99 2.10 -4.52 -4.25 -4.79 -4.50 0.86", "76 (InZn4) 1.91 2.31 2.52 2.44 2.62 2.51 0.66", "77 (InZn3) 1.91 2.16 -1.64 -1.55 -1.71 -1.63 0.65", "78 (InZn3) 1.95 2.19 -2.50 -2.40 -2.56 -2.48 0.86", "79 (InZn4) 1.97 2.29 -1.68 -1.61 -1.77 -1.68 0.85", "80 (Zn4) 1.96 2.06 2.88 2.66 3.03 2.88 0.56", "81 (Zn4) 1.91 2.34 2.89 2.76 2.95 2.88 0.58", "82 (Zn4) 1.92 2.02 -2.60 -2.47 -2.70 -2.59 0.70", "83 (InZn3) 2.00 2.08 1.63 1.61 1.63 1.61 0.67", "84 (In2Zn2) 1.97 2.35 -2.07 -1.86 -2.22 -2.05 0.69", "85 (Zn4) 1.91 2.13 2.86 2.70 2.95 2.86 0.89", "86 (In2Zn2) 2.02 2.26 3.20 3.03 3.35 3.18 0.73", "87 (InZn3) 1.92 2.13 -1.38 -1.27 -1.41 -1.37 0.91", "88 (In2Zn2) 1.99 2.27 2.27 2.14 2.45 2.28 0.56", "89 (In2Zn2) 1.93 2.20 2.68 -2.57 2.78 2.68 0.96", "90 (Zn4) 1.86 2.05 -2.73 -2.57 -2.83 -2.72 0.40", "91 (InZn3) 1.94 2.14 1.57 1.53 1.62 1.56 0.27", "92 (InZn3) 1.92 2.13 2.83 2.80 2.86 2.80 0.54", "93 (Zn4) 1.95 2.10 -1.67 -1.61 -1.71 -1.66 0.77", "94 (Zn4) 1.93 2.07 -1.39 -1.36 -1.43 -1.39 0.70", "95 (InZn3) 1.84 2.54 -2.53 -2.44 -2.56 -2.52 0.59", "96 (Zn4) 1.92 2.03 -2.27 -2.20 -2.28 -2.24 0.57", "97 (Zn4) 1.92 2.10 0.84 0.94 0.80 0.84 0.37", "98 (Zn4) 1.91 2.06 -2.01 -1.95 -2.05 -2.00 0.84", "99 (Zn4) 1.94 2.24 2.99 2.83 3.10 2.96 0.27", "100 (Zn4) 1.96 2.08 2.15 2.06 -2.22 2.15 0.97", "101 (In3Zn2) 2.04 2.40 2.41 2.24 2.49 2.38 0.55", "102 (InZn3) 1.90 2.12 2.45 -2.37 -2.59 2.44 0.99", "103 (Zn4) 1.89 2.28 -2.71 -2.60 -2.77 -2.71 0.40", "104 (In2Zn2) 1.96 2.30 1.68 1.59 1.78 1.67 0.40", "105 (Zn4) 1.95 2.33 3.01 2.92 3.09 2.99 0.71", "106 (Zn4) 1.90 2.02 2.21 2.15 2.23 2.19 0.42", "107 (InZn3) 1.89 2.41 3.83 3.66 3.97 3.82 0.66", "108 (InZn3) 1.99 2.09 -2.97 -2.76 -3.18 -2.95 0.34", "109 (InZn3) 2.03 2.21 -2.09 -2.01 -2.13 -2.06 0.83", "110 (InZn3) 1.98 2.11 -2.51 -2.33 -2.69 -2.50 0.57", "111 (InZn3) 2.01 2.12 -2.87 -2.81 2.94 -2.85 0.98", "112 (Zn4) 1.89 2.02 -1.49 -1.42 -1.52 -1.49 0.69", "113 (Zn4) 1.94 2.05 2.08 2.03 2.08 2.05 0.90", "114 (In3Zn) 2.07 2.20 2.78 2.60 2.93 2.76 0.29", "115 (InZn3) 1.92 2.10 -1.55 -1.50 -1.66 -1.54 0.28", "116 (Zn4) 1.93 1.99 1.58 1.51 1.62 1.57 0.79", "117 (Zn4) 1.89 2.39 2.98 2.84 3.08 2.97 0.23", "118 (InZn3) 1.94 2.12 1.91 1.75 2.02 1.91 0.36", "119 (InZn3) 1.96 2.13 1.82 1.74 1.91 1.83 0.61", "120 (In3Zn) 2.14 2.26 3.30 3.14 3.45 3.29 0.67", "121 (InZn3) 1.95 2.22 2.15 2.03 2.22 2.13 0.38", "122 (InZn3) 1.93 2.14 1.63 1.51 1.73 1.62 0.76", "123 (InZn3) 2.01 2.10 3.17 2.94 3.35 3.15 0.79", "124 (In2Zn2) 2.05 2.26 2.98 2.82 3.12 2.95 0.84", "125 (Zn4) 1.92 2.02 1.69 1.66 1.71 1.69 0.37", "126 (InZn3) 1.94 2.19 -3.21 -3.05 -3.39 -3.20 0.84", "127 (InZn3) 1.96 2.20 -1.98 -1.87 -2.00 -1.95 0.59", "128 (InZn3) 1.94 2.17 -1.14 -1.04 -1.19 -1.13 0.81", "129 (InZn3) 1.94 2.13 -1.24 -1.21 -1.29 -1.23 0.68", "130 (Zn4) 1.91 2.02 3.34 3.26 3.40 3.32 0.53", "131 (InZn3) 1.97 2.20 2.19 2.06 2.36 2.20 0.74", "132 (InZn3) 1.93 2.12 -1.22 -1.11 -1.34 -1.23 0.41", "133 (InZn3) 1.96 2.13 -2.55 -2.46 -2.73 -2.54 0.31", "134 (In2Zn2) 1.98 2.19 -2.36 -2.20 -2.52 -2.35 0.77", "135 (InZn3) 1.92 2.16 2.52 2.43 2.58 2.50 0.67", "136 (InZn3) 1.97 2.11 2.01 1.90 2.12 1.99 0.19", "137 (Zn4) 1.93 2.03 -2.14 -2.02 -2.20 -2.13 0.41", "138 (InZn3) 1.94 2.20 1.80 1.73 1.88 1.79 0.94", "139 (InZn3) 2.01 2.15 -1.39 -1.34 -1.40 -1.37 0.50", "140 (Zn4) 1.93 2.18 3.44 3.20 3.58 3.44 0.31", "141 (InZn3) 1.97 2.15 2.72 2.60 2.83 2.72 0.84", "142 (Zn4) 1.91 2.17 2.41 2.37 2.43 2.39 0.53", "143 (InZn3) 1.96 2.23 -3.00 -2.93 -3.09 -2.99 0.68", "144 (Zn5) 1.90 2.29 1.32 1.26 1.39 1.31 0.71", "145 (In2Zn2) 1.97 2.25 1.62 1.60 1.65 1.61 0.43", "146 (Zn4) 1.91 1.98 -1.80 -1.75 -1.86 -1.80 0.90", "147 (InZn3) 1.97 2.17 -3.65 -3.58 -3.79 -3.63 0.92", "148 (Zn4) 1.91 2.05 2.02 1.98 2.04 2.01 0.92", "149 (InZn3) 1.96 2.23 -2.96 -2.87 -3.08 -2.94 0.80"], "mean_size_of_C_Q_MHz": {"all": {"r²SCAN": 2.32, "LAK": 2.22, "HSE06": 2.41, "semicore r²SCAN": 2.31}, "the 73 with 4 metals": {"r²SCAN": 2.31, "LAK": 2.21, "HSE06": 2.4, "semicore r²SCAN": 2.3}, "the 4 with 5 metals": {"r²SCAN": 1.98, "LAK": 1.89, "HSE06": 2.07, "semicore r²SCAN": 1.97}}}, "run_times": ["r²SCAN ground state, with core levels and field gradients, in VASP (150 atoms): 463 s on 16 vCPUs (Intel Xeon).", "LAK ground state, with core levels and field gradients, in VASP (150 atoms): 418 s on 16 vCPUs (Intel Xeon).", "HSE06 ground state, with core levels and field gradients, in VASP (150 atoms): 2,088 s on 16 vCPUs (Intel Xeon).", "semicore r²SCAN ground state, with core levels and field gradients, in VASP (150 atoms): 1,885 s on 16 vCPUs (Intel Xeon)."]}